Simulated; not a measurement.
{"what": "The passage of one Se atom through monolayer h-BN with a four-atom hole (one B and its three neighbours).", "series": ["Non-metal atoms through monolayer h-BN with a four-atom hole (one B and its three neighbours) (the atom changes)", "Se atoms through openings in monolayer h-BN (the opening changes)"], "method": "Plane-wave PAW DFT in VASP 6.6.1, with Gaussian smearing of 0.01 eV, and a correction of the energy for the cell's dipole. Structures, and every value that names no other method, are from r²SCAN+rVV10 on Γ alone, at its own lattice constant. Structures, paths and vibrations are on quicker settings (450 eV, coarser grids and softer datasets), and the values under energies are single points at 500 eV. At each minimum and top the next lower total moment was tried too. So was the next higher, if the free guest and the empty sheet have that much, if moments were opposed, or if the gap for turning a spin was under 1.2 eV. Where a low-lying state had two or more unpaired electrons on separate atoms, one start with those opposed was tried as well. The values of HSE06+D3(BJ), rev-vdW-DF2, RPBE+D3(0) are single points at those structures, from r²SCAN+rVV10's lowest spin state and any of another total within 0.4 eV, and not their own minima or saddles. D3 is added by the library dftd3, with no three-body term. The periodic cell is neutral, with one guest, and the sheet free-standing, with no substrate or field. Spin is collinear, with no spin–orbit coupling. Energies are static, with no zero-point or thermal terms, except where they say so.", "search": "The learned potential PET-MAD-S 1.6 proposed the structures: it dropped the atom on up to ten spots of each face (or of one, where they're alike) and put it at 16 random places in the sheet, all within 3.1 Å of the defect's middle, and relaxed 4 ways through, of which 1 had its minima relaxed in DFT. The minima and tops given here were then relaxed in r²SCAN+rVV10, with every atom free and the cell fixed, by our own optimiser. A hop's images were roughly relaxed across it, each with a spring to its proposed place, and its saddle was then converged with no spring. A saddle's order was tested only in the guest's own vibrations. The atom was also dropped into the widest channel in r²SCAN+rVV10 itself, and straight over the potential's best landing if that lay within the sheet and no other drop had reached it. The potential disfavours an unbonded atom, so DFT also tried it in the widest straight channel, which promised no lower way. The path is the lowest over all those hops, which may be joined through copies by symmetry. Hops that looked far lower than the highest weren't climbed. No path was tried on which the atom stays behind in place of one of the sheet's, or carries one away, so a lower route may exist.", "lab_check": "This kind missed its only measured barrier: r²SCAN+rVV10 gives 4.2 eV for H through flat graphene, four times the 1.0 eV that one lab infers for it (Sun et al., arXiv:1912.09220), perhaps of another process. H's binding to graphene is within 3% of a value inferred from its lifetime on graphite, and Si's bond in graphene's vacancy within 4% of its imaged length. Six of seven observed sites or moments are right. The exception is H on h-BN, which is seen on B in a thin film, and here rests unbonded. Nothing is checked for the chalcogenides, or for a barrier at a defect.", "known_errors": "The search can miss a lower path or minimum. Two random cases that were searched again, harder and from another seed, gave the same within 1 meV, which is too few to say how often. The cell's size is still untested for atoms. The other functionals are at the main one's lattice constant, so part of their spread is strain. In graphene and h-BN, RPBE gains about 0.8 eV for each Å by which the sheet's bonds lengthen in all, which can be most of a low barrier, and rev-vdW-DF2 a third of that. ", "definitions": "A minimum counts if the guest has pulled none of the sheet's atoms from its place and lies within 3.9 Å of the defect's axis, or else only where no other was found. A landing is the lowest such one that an atom dropped from that side relaxed into, which can lie within the sheet, or any lower one on the paths at over 0.5 Å from the middle on that side, if the way from there has the same top. A barrier is the path's top over that landing, so it leaves out the energy to get away again afterwards. The binding energy is the free atom's and the empty sheet's, less that of the deepest minimum that counts, which needn't lie on the path. A height is over the sheet's middle plane, as that lies about the atom. ", "empty_sheet": {"cell": "B35N33", "lattice_constant_A": 2.498, "faces_are_alike": true, "widest_straight_channel_radius_to_the_nuclei_A": 2.34, "buckling_A": 0.0, "cell_moment_muB": 0, "gap_between_the_cells_levels_at_Γ_eV": {"r²SCAN+rVV10": 4.22, "HSE06+D3(BJ)": 4.97}, "about": "It was relaxed from the lowest form that an earlier search, in our DFT code, had found from starts near the plain cut. One whose atoms have hopped to other sites could be lower.", "largest_move_as_the_opening_relaxed_A": 0.27}, "free_atom_moment_muB": {"r²SCAN+rVV10": 2.0, "HSE06+D3(BJ)": 2.0, "rev-vdW-DF2": 2.0, "RPBE+D3(0)": 2.0}, "outcome": "In r²SCAN+rVV10 the top lies 3.4 eV under the free atom, so the barrier and any rate are only those of moving between two bound sites, and not of getting free. In r²SCAN+rVV10 the opening holds the atom 3.9 eV more tightly than the perfect sheet's face does, so getting away costs more than passing.", "energies": {"barrier_from_above_eV": {"r²SCAN+rVV10": 1.02, "HSE06+D3(BJ)": 0.87, "rev-vdW-DF2": 1.12, "RPBE+D3(0)": 1.35}, "binding_energy_eV": {"r²SCAN+rVV10": 4.39, "HSE06+D3(BJ)": 4.44, "rev-vdW-DF2": 4.19, "RPBE+D3(0)": 3.86}, "top_over_the_free_atom_eV": {"r²SCAN+rVV10": -3.36, "HSE06+D3(BJ)": -3.57, "rev-vdW-DF2": -3.07, "RPBE+D3(0)": -2.51}, "deepest_minimum_over_an_adatom_on_the_perfect_sheet_eV": {"r²SCAN+rVV10": -3.94, "HSE06+D3(BJ)": -3.96, "rev-vdW-DF2": -3.52, "RPBE+D3(0)": -3.46}, "top_over_an_adatom_on_the_perfect_sheet_eV": {"r²SCAN+rVV10": -2.92, "HSE06+D3(BJ)": -3.09, "rev-vdW-DF2": -2.41, "RPBE+D3(0)": -2.1}}, "agreement": {"barrier_from_above": "The 4 functionals span 0.48 eV (47% of r²SCAN+rVV10's value), and agree on the sign.", "binding_energy": "The 4 functionals span 0.58 eV (13% of r²SCAN+rVV10's value), and agree on the sign.", "top_over_the_free_atom": "The 4 functionals span 1.06 eV (32% of r²SCAN+rVV10's value), and agree on the sign.", "note": "At the top the sheet's bonds are 0.38 Å shorter in all than at the landing. By a fit across our cases, that alone raises RPBE+D3(0)'s value by about 0.3 eV, as the sheet isn't at its own lattice constant, so the spread here isn't that of the fully relaxed methods."}, "the_guest's_vibrations_per_cm": {"about": "Harmonic, and negative where imaginary. The sheet is held still, so the top's lowest, which is taken as the one along the path, can be real. Those under about 100, or 200 for H, are within the noise.", "at_the_landing_from_above": [106, 250, 260], "at_the_top": [-47, 288, 351]}, "what_zero_point_energy_would_add_to_the_barrier_eV": 0.0, "rates": {"about": "Passages a second of an atom at the upper landing, by harmonic transition-state theory with no tunnelling: the prefactor times exp(−barrier/kT). The prefactor has only the guest's own vibrations and zero-point energy, with the sheet held still and soft or imaginary modes taken as at least 50 cm⁻¹, so it's rough, by a factor of ten or more. It leaves out getting away on the far side, and the atom's leaving, pairing or etching the sheet by easier ways.", "at_25_C": {"log10_of_the_prefactor_per_s": 12.3, "log10_of_the_rate_per_s": {"r²SCAN+rVV10": -5.0, "HSE06+D3(BJ)": -2.4, "rev-vdW-DF2": -6.6, "RPBE+D3(0)": -10.5}, "spread_in_decades": 8.1}, "at_400_C": {"log10_of_the_prefactor_per_s": 12.3, "log10_of_the_rate_per_s": {"r²SCAN+rVV10": 4.7, "HSE06+D3(BJ)": 5.8, "rev-vdW-DF2": 3.9, "RPBE+D3(0)": 2.2}, "spread_in_decades": 3.6}}, "landing_from_above": {"height_A": 1.38, "nearest_neighbours_A": {"B": [1.96, 1.96]}, "moment_in_the_guest's_paw_sphere_muB": 0.0, "guest_bader_charge_e": -0.8, "largest_move_of_a_sheet_atom_A": 0.65, "sheet_bonds_opened": ["B–B from 2.00 to 2.71 Å"], "cell_moment_muB": 0, "gap_between_the_cells_levels_at_Γ_eV": {"r²SCAN+rVV10": 3.35, "HSE06+D3(BJ)": 4.03}}, "top_of_the_path": {"height_A": -0.01, "nearest_neighbours_A": {"B": [1.87, 1.88]}, "moment_in_the_guest's_paw_sphere_muB": 0.0, "guest_bader_charge_e": -1.01, "largest_move_of_a_sheet_atom_A": 0.4, "sheet_bonds_opened": ["B–B from 2.00 to 2.80 Å"], "cell_moment_muB": 0, "gap_between_the_cells_levels_at_Γ_eV": {"r²SCAN+rVV10": 3.38, "HSE06+D3(BJ)": 4.12}, "energy_of_deforming_the_sheet_alone_eV": 2.21}, "held_in_the_widest_channel": {"about": "In r²SCAN+rVV10 on the quicker settings, with the atom held at the height at which that is narrowest, and all else roughly relaxed on a spring. It needn't be a minimum or a saddle.", "over_the_free_atom_eV": 1.76}, "path": {"about": "From above to below, in r²SCAN+rVV10 on the quicker settings. Energies count from the landing from above, and the images' include the smearing's entropy. Images are only roughly relaxed, on springs, and can lie a few per cent over a saddle. Of two humps in a hop that mirror each other only one was climbed.", "steps": [{"minimum_eV": 0.0, "height_A": 1.38, "nearest_neighbours_A": {"B": [1.96, 1.96]}}, {"hop": "climbed", "top_eV": 1.06, "images_height_A": [1.38, 0.96, 0.48, -0.01, -0.51, -0.97, -1.38], "images_eV": [0.0, 0.28, 0.81, 1.06, 0.78, 0.27, 0.0], "images_cell_moment_muB": [0.0, 0.0, 0.0, 0.0, 0.0, 0.0, 0.0]}, {"minimum_eV": 0.0, "height_A": -1.38, "nearest_neighbours_A": {"B": [1.96, 1.96]}}], "crosses_this_far_from_the_axis_A": 0.9}, "structures": {"about": "Cartesian positions in Å, from r²SCAN+rVV10, of the guest and then of 24 of the sheet's atoms about its way.", "cell": [[14.99, 0.0, 0.0], [-7.495, 12.982, 0.0], [0.0, 0.0, 14.0]], "empty": ["B -1.00 2.12 0.00", "B -2.47 4.29 0.00", "N -1.22 3.57 0.00", "B 1.34 -1.93 0.00", "N 2.48 -2.84 0.00", "B 2.34 -0.20 0.00", "N 3.70 -0.73 0.00", "B 1.00 2.12 0.00", "N 2.26 1.31 0.00", "B 0.00 4.33 0.00", "N 1.22 3.57 0.00", "B 3.75 -2.17 0.00", "B 3.61 2.08 0.00", "B 2.47 4.29 0.00", "N 3.70 3.55 0.00", "N -3.70 -0.73 0.00", "B -3.75 -2.17 0.00", "N -2.48 -2.84 0.00", "B -2.34 -0.20 0.00", "B -3.61 2.08 0.00", "N -2.26 1.30 0.00", "B 0.00 -4.17 0.00", "B -1.34 -1.93 0.00", "N 0.00 -2.61 0.00"], "landing_from_above": ["Se 0.00 1.19 1.60", "B -1.36 2.12 0.54", "B -2.50 4.30 0.11", "N -1.26 3.55 0.29", "B 1.36 -1.90 0.01", "N 2.49 -2.83 -0.03", "B 2.43 -0.19 0.03", "N 3.76 -0.74 -0.10", "B 1.36 2.12 0.54", "N 2.47 1.31 0.12", "B 0.00 4.27 0.27", "N 1.26 3.55 0.29", "B 3.78 -2.18 -0.08", "B 3.73 2.10 -0.02", "B 2.50 4.30 0.11", "N 3.74 3.57 0.02", "N -3.76 -0.74 -0.10", "B -3.78 -2.18 -0.08", "N -2.49 -2.83 -0.02", "B -2.43 -0.19 0.03", "B -3.73 2.10 -0.02", "N -2.47 1.31 0.12", "B 0.00 -4.13 0.00", "B -1.36 -1.90 0.01", "N 0.00 -2.57 0.02"], "top_of_the_path": ["Se 0.00 0.86 -0.01", "B -1.40 2.10 -0.06", "B -2.52 4.30 -0.05", "N -1.28 3.54 -0.04", "B 1.39 -1.90 0.03", "N 2.51 -2.83 0.03", "B 2.52 -0.18 0.08", "N 3.81 -0.76 0.08", "B 1.40 2.10 0.05", "N 2.59 1.33 0.09", "B 0.00 4.24 0.00", "N 1.28 3.54 0.04", "B 3.80 -2.19 0.05", "B 3.80 2.11 0.09", "B 2.52 4.30 0.05", "N 3.77 3.58 0.07", "N -3.81 -0.76 -0.07", "B -3.80 -2.19 -0.05", "N -2.51 -2.83 -0.03", "B -2.52 -0.18 -0.07", "B -3.80 2.11 -0.08", "N -2.59 1.33 -0.09", "B 0.00 -4.11 0.00", "B -1.39 -1.90 -0.03", "N 0.00 -2.55 0.00"]}, "run_times": ["r²SCAN+rVV10 relaxations of the perfect sheet's unit in VASP, at eight lattice constants (2 atoms): 412 s on 8 vCPUs (AMD EPYC).", "r²SCAN+rVV10 relaxation in VASP, with any trials of other spin states, 5 runs (68 to 69 atoms): 303 to 6,550 s each on 16 vCPUs (AMD EPYC, Intel Xeon).", "a search for resting places and paths, by the learned potential PET-MAD-S 1.6 (69 atoms): 197 s on 8 vCPUs (AMD EPYC).", "r²SCAN+rVV10 relaxation of one image across its path, in VASP, 6 runs (69 atoms): 419 to 1,623 s each on 16 vCPUs (AMD EPYC, Intel Xeon).", "r²SCAN+rVV10 search for a saddle in VASP, with the guest's vibrations and any trials of other spin states there (69 atoms): 1,928 s on 16 vCPUs (AMD EPYC).", "single points in VASP, with any trials of other spin states, by r²SCAN+rVV10, rev-vdW-DF2, RPBE+D3(0), 3 runs (68 to 69 atoms): 422 to 1,256 s each on 16 vCPUs (AMD EPYC, Intel Xeon).", "single points in VASP, with any trials of other spin states, by r²SCAN+rVV10, HSE06+D3(BJ), 3 runs (68 to 69 atoms): 208 to 472 s each on 32 vCPUs (AMD EPYC).", "single points in VASP, with any trials of other spin states, by r²SCAN+rVV10 (68 atoms): 186 s on 16 vCPUs (Intel Xeon).", "the guest's vibrations by finite differences, in r²SCAN+rVV10, in VASP (69 atoms): 383 s on 16 vCPUs (AMD EPYC).", "single points in VASP, with any trials of other spin states, by r²SCAN+rVV10, rev-vdW-DF2, RPBE+D3(0) (1 atoms): 380 s on 8 vCPUs (AMD EPYC).", "single points in VASP, with any trials of other spin states, by r²SCAN+rVV10, HSE06+D3(BJ) (1 atoms): 263 s on 8 vCPUs (AMD EPYC).", "single points in VASP, with any trials of other spin states, by r²SCAN+rVV10 (1 atoms): 141 s on 8 vCPUs (AMD EPYC)."]}